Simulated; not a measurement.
{"material": "amorphous SiO₂/largely crystalline HfO₂ with an oxide layer of 50% Li and 50% Lu", "family": "dipole layers between amorphous silica and largely crystalline hafnia", "design": {"dopant": "Li", "codopant": "Lu", "share": 50}, "added_cations_1e14_per_cm2": {"Li": 3.63, "Lu": 3.63}, "method": "Learned potentials made this structure. NEP89 quenched the two films, and PET-MAD relaxed them, and then, with every mass set to 25 u, melted the middle of the stack at 5000 K, held it at 3200 K for 4.5 ps, cooled it to 1400 K in 9 ps and then to 100 K, and relaxed it. r²SCAN at 500 eV (PAW, Γ point, dipole correction) then relaxed it for up to 12 steps, towards 0.12 eV/Å. Atoms tagged 0 stayed where the potentials put them, and those tagged 2 moved as one body. The undoped stacks' and crystalline oxides' values were calculated beforehand in the DFT code, with the same PAW files. A threshold shift is the vacuum step of a blank, which is the same stack with a layer of HfO₂, less this stack's.", "check_against_measurements": "This method missed its check: for six elements, differences between mean shifts were 0.32 V off, where 0.25 was allowed and predicting no change gives 0.44. That supports a large change's direction, and not its size. The other quantities are unchecked. No measured shift was compared for Li. No measured shift was compared for Lu.", "limits": "There is no silicon channel, gate metal or fixed charge, and the layer was put at the interface by hand. The potentials have no explicit long-range electrostatics. PET-MAD's energies favour large dipoles more than r²SCAN's do, so it probably exaggerates differences between layers. The slab's free faces can set its gap. The melt's height is fixed by an assumed volume for each oxide, which the added thickness mostly repeats.", "note": "This is one small glass. Its step scatters from glass to glass by 0.6 to 1.2 V, depending on the layer, so only the mean of many is a prediction. A state's shares are as the DFT code divides it among the atoms, and another division would give other shares.", "zero_of_the_shifts": "The blank only adds HfO₂ to HfO₂, which should shift nothing, yet its vacuum step lies 0.26 ± 0.05 V from that of the stack with no layer, for an unknown cause. So the zero of these shifts is unsure by about that much, and those from the blank were mostly more negative than the measured ones.", "threshold_shift_of_all_cells_V": {"mean": -0.632, "standard_error": 0.084, "cells": 128, "mean_from_the_stack_with_no_layer": -0.367}, "r2SCAN": {"vacuum_step_hafnia_less_silica_eV": -2.09, "slab_gap_eV": 3.688, "highest_filled_state_shares": {"Si": 0.03, "O": 0.93, "Hf": 0.0, "Lu": 0.03, "Li": 0.01}, "lowest_empty_state_shares": {"Si": 0.0, "O": 0.39, "Hf": 0.61, "Lu": 0.0, "Li": 0.0}, "threshold_shift_V": 0.257, "largest_force_left_eV_per_angstrom": 0.118, "dopants": {"Li": {"effective_coordination_number": 3.15, "oxygen_bond_angstrom": 1.938, "share_of_its_oxygens_on_Si": 0.46, "share_of_its_oxygens_on_Hf": 0.62}, "Lu": {"effective_coordination_number": 4.75, "oxygen_bond_angstrom": 2.159, "share_of_its_oxygens_on_Si": 0.74, "share_of_its_oxygens_on_Hf": 0.32}}, "Si_O_Si_bridges": 40, "oxygens_on_one_Si": 16, "O_O_bonds": 0}, "structure_from_the_learned_potentials": {"cell_angstrom": [10.5, 10.5, 29.0], "elements": "Si O O O O Si O Si O O O O O O O O Si O O O O Si Si O Si Si Si Si O O O O O O O O O Si O O O Si Si O O O Si O Si Si Si Si O O Si O O O O O O O Si Si O O Si Si O Si O O Hf O O O Hf O O Hf O Hf Hf Hf O O O Hf Hf Hf O O O O O O O O O O O Hf O Hf Hf O O O Hf Hf O Hf O Hf O O O O O Hf Hf O O O O O Hf O O O O Hf Hf O Hf O O O O O O O Hf Hf Lu O Li O Li Li Li O O Lu Lu O O O Lu O", "tags": "1111100110011010000000000111011101111111110010011001101101101011000000012121111111212112121212121221222211211111112122222122211122122111222212221111111111111111", "positions_angstrom": [[0.311, 0.234, 11.816], [5.516, 3.269, 10.988], [7.821, 9.364, 13.018], [1.166, 1.239, 12.747], [4.078, 10.435, 10.741], [8.188, 0.898, 7.125], [1.486, 5.811, 5.476], [4.557, 0.163, 12.272], [9.013, 7.082, 12.439], [5.612, 6.841, 7.472], [10.018, 4.666, 8.735], [8.086, 3.152, 10.275], [8.892, 5.114, 14.378], [2.063, 1.444, 8.096], [8.836, 8.997, 10.569], [3.98, 1.221, 6.147], [5.26, 0.381, 6.718], [0.76, 6.857, 7.791], [5.217, 0.581, 8.318], [10.128, 4.132, 6.229], [8.543, 2.496, 7.451], [6.962, 6.324, 8.271], [1.515, 7.2, 6.385], [6.756, 0.891, 6.313], [4.861, 9.972, 9.427], [0.907, 2.852, 12.783], [9.495, 2.432, 10.604], [5.774, 1.282, 16.627], [9.312, 0.175, 6.15], [6.002, 1.067, 12.381], [7.207, 4.939, 12.064], [3.764, 1.575, 12.629], [3.102, 7.544, 6.599], [10.436, 9.34, 12.519], [4.537, 9.332, 13.153], [9.38, 1.061, 11.554], [6.276, 9.427, 10.04], [9.092, 3.516, 14.672], [1.209, 10.49, 10.469], [10.351, 1.84, 9.346], [6.56, 5.35, 9.543], [4.475, 7.68, 13.501], [1.259, 4.335, 6.189], [4.125, 8.691, 8.734], [1.511, 5.728, 10.073], [7.865, 5.227, 7.405], [2.407, 1.551, 6.466], [9.119, 7.536, 14.934], [9.671, 6.495, 13.826], [0.943, 5.465, 8.612], [9.067, 4.085, 7.484], [7.738, 9.154, 9.412], [5.947, 7.038, 13.704], [0.387, 9.993, 8.015], [8.963, 8.677, 12.139], [5.999, 0.391, 15.336], [1.448, 0.438, 5.77], [7.834, 2.879, 13.939], [5.054, 3.536, 13.64], [7.754, 7.709, 8.704], [10.46, 3.366, 11.552], [8.077, 10.421, 8.47], [6.867, 4.232, 10.703], [5.111, 2.546, 12.388], [0.643, 8.482, 5.832], [5.111, 9.277, 6.393], [0.287, 9.986, 6.392], [4.492, 8.036, 7.277], [2.027, 2.975, 5.732], [0.948, 0.635, 9.016], [1.867, 4.512, 7.692], [0.035, 2.941, 14.183], [8.485, 9.762, 21.986], [9.236, 3.057, 16.218], [4.604, 9.755, 23.472], [4.315, 1.286, 17.462], [10.235, 0.833, 19.485], [9.374, 1.06, 17.692], [2.061, 2.541, 15.943], [4.513, 6.635, 16.626], [6.419, 2.766, 16.467], [4.76, 8.061, 19.404], [0.65, 1.001, 23.083], [2.054, 9.539, 17.993], [7.37, 1.013, 21.702], [8.406, 4.656, 18.026], [6.036, 6.118, 19.307], [5.901, 1.008, 23.096], [7.404, 6.463, 17.899], [3.242, 6.246, 21.992], [3.525, 9.854, 19.608], [1.795, 9.748, 23.51], [3.601, 6.224, 19.959], [4.604, 6.25, 23.473], [9.401, 0.385, 15.095], [1.796, 6.246, 23.51], [1.212, 10.181, 16.222], [7.049, 6.262, 23.524], [1.799, 2.747, 23.509], [3.815, 7.437, 15.009], [4.654, 4.506, 21.508], [0.652, 7.999, 23.087], [4.65, 1.003, 21.511], [0.651, 4.499, 23.086], [0.285, 1.491, 16.117], [6.179, 2.916, 19.267], [4.607, 2.758, 23.465], [8.63, 6.405, 19.826], [7.885, 2.645, 17.89], [10.006, 7.992, 19.357], [0.623, 6.317, 19.531], [2.575, 2.902, 17.819], [6.319, 5.762, 16.259], [9.968, 4.714, 19.408], [9.897, 1.013, 21.499], [3.801, 4.77, 17.638], [9.901, 8.007, 21.503], [4.654, 7.998, 21.514], [9.854, 9.762, 23.457], [5.901, 4.508, 23.098], [8.487, 6.262, 21.992], [3.297, 7.831, 17.884], [7.372, 8.01, 21.706], [7.05, 2.76, 23.518], [7.047, 9.76, 23.515], [1.44, 1.211, 18.263], [4.845, 4.502, 19.459], [5.99, 9.642, 19.74], [2.123, 0.998, 21.695], [9.856, 6.257, 23.465], [0.985, 3.883, 18.411], [8.485, 2.763, 21.987], [3.24, 9.749, 21.993], [0.862, 9.614, 19.623], [5.139, 0.925, 19.419], [8.864, 9.836, 19.868], [9.899, 4.51, 21.502], [2.128, 7.997, 21.702], [7.372, 4.515, 21.707], [2.124, 4.498, 21.696], [3.567, 2.754, 19.741], [9.858, 2.758, 23.459], [5.903, 8.006, 23.1], [3.24, 2.75, 21.988], [2.005, 5.753, 12.056], [0.701, 6.249, 13.606], [7.348, 8.048, 14.188], [0.638, 8.15, 17.626], [3.234, 2.99, 14.293], [2.225, 6.207, 18.688], [7.462, 9.647, 18.579], [6.71, 0.772, 17.924], [9.055, 2.693, 19.764], [7.576, 0.733, 13.965], [9.834, 9.008, 16.151], [8.561, 8.13, 17.775], [5.795, 7.887, 17.577], [3.619, 6.937, 12.394], [6.565, 4.988, 14.001], [2.188, 3.774, 12.867]]}, "structure_after_r2SCAN": {"cell_angstrom": [10.5, 10.5, 29.0], "elements": "Si O O O O Si O Si O O O O O O O O Si O O O O Si Si O Si Si Si Si O O O O O O O O O Si O O O Si Si O O O Si O Si Si Si Si O O Si O O O O O O O Si Si O O Si Si O Si O O Hf O O O Hf O O Hf O Hf Hf Hf O O O Hf Hf Hf O O O O O O O O O O O Hf O Hf Hf O O O Hf Hf O Hf O Hf O O O O O Hf Hf O O O O O Hf O O O O Hf Hf O Hf O O O O O O O Hf Hf Lu O Li O Li Li Li O O Lu Lu O O O Lu O", "tags": "1111100110011010000000000111011101111111110010011001101101101011000000012121111111212112121212121221222211211111112122222122211122122111222212221111111111111111", "positions_angstrom": [[0.459, 0.406, 11.831], [5.609, 3.438, 11.042], [8.029, 9.521, 13.208], [1.397, 1.438, 12.64], [4.188, 10.563, 10.763], [8.188, 0.898, 7.125], [1.486, 5.811, 5.476], [4.818, 0.341, 12.239], [9.242, 7.297, 12.487], [5.612, 6.841, 7.472], [10.018, 4.666, 8.735], [8.171, 3.252, 10.332], [9.165, 5.44, 14.257], [2.063, 1.444, 8.096], [8.821, 9.127, 10.628], [3.98, 1.221, 6.147], [5.26, 0.381, 6.718], [0.76, 6.857, 7.791], [5.217, 0.581, 8.318], [10.128, 4.132, 6.229], [8.543, 2.496, 7.451], [6.962, 6.324, 8.271], [1.515, 7.2, 6.385], [6.756, 0.891, 6.313], [4.861, 9.972, 9.427], [1.188, 3.056, 12.601], [9.586, 2.54, 10.607], [6.259, 2.223, 16.488], [9.312, 0.175, 6.15], [6.258, 1.261, 12.347], [7.338, 5.087, 12.095], [4.008, 1.709, 12.692], [3.102, 7.544, 6.599], [10.566, 9.54, 12.575], [4.889, 9.541, 13.148], [9.505, 1.224, 11.657], [6.274, 9.406, 10.034], [9.467, 3.875, 14.511], [1.264, 10.523, 10.464], [10.34, 1.826, 9.348], [6.598, 5.408, 9.57], [4.787, 7.905, 13.446], [1.259, 4.335, 6.189], [4.125, 8.691, 8.734], [1.568, 5.782, 10.032], [7.865, 5.227, 7.405], [2.407, 1.551, 6.466], [9.69, 7.815, 15.001], [10.034, 6.774, 13.814], [0.943, 5.465, 8.612], [9.067, 4.085, 7.484], [7.746, 9.157, 9.423], [6.219, 7.199, 13.649], [0.387, 9.993, 8.015], [9.079, 8.871, 12.195], [6.386, 1.198, 15.292], [1.448, 0.438, 5.77], [8.238, 3.144, 13.838], [5.309, 3.702, 13.71], [7.754, 7.709, 8.704], [10.645, 3.489, 11.43], [8.077, 10.421, 8.47], [6.969, 4.356, 10.758], [5.316, 2.708, 12.455], [0.643, 8.482, 5.832], [5.111, 9.277, 6.393], [0.287, 9.986, 6.392], [4.492, 8.036, 7.277], [2.027, 2.975, 5.732], [0.948, 0.635, 9.016], [1.867, 4.512, 7.692], [0.416, 3.276, 14.054], [9.087, 10.68, 21.893], [9.679, 3.663, 16.09], [5.206, 10.673, 23.379], [4.824, 2.253, 17.365], [10.814, 1.69, 19.408], [9.899, 1.904, 17.681], [2.436, 3.325, 15.879], [5.087, 7.38, 16.606], [6.91, 3.711, 16.291], [5.412, 8.974, 19.282], [1.252, 1.918, 22.99], [2.652, 10.387, 17.909], [7.972, 1.931, 21.61], [9.02, 5.507, 17.874], [6.592, 6.956, 19.129], [6.503, 1.926, 23.003], [8.023, 7.332, 17.764], [3.844, 7.164, 21.899], [4.119, 10.767, 19.51], [2.397, 10.666, 23.417], [4.181, 7.145, 19.856], [5.206, 7.167, 23.381], [9.834, 0.851, 15.135], [2.398, 7.163, 23.418], [1.814, 10.914, 16.103], [7.651, 7.179, 23.431], [2.401, 3.664, 23.417], [4.149, 7.818, 14.982], [5.256, 5.423, 21.416], [1.254, 8.916, 22.994], [5.252, 1.921, 21.418], [1.253, 5.416, 22.993], [0.742, 2.12, 16.068], [6.725, 3.816, 19.18], [5.209, 3.675, 23.372], [9.177, 7.3, 19.712], [8.438, 3.512, 17.806], [10.597, 8.86, 19.254], [1.183, 7.174, 19.506], [3.082, 3.739, 17.695], [6.904, 6.6, 16.186], [10.528, 5.584, 19.314], [10.499, 1.93, 21.406], [4.344, 5.596, 17.533], [10.503, 8.924, 21.41], [5.256, 8.915, 21.421], [10.456, 10.679, 23.364], [6.503, 5.426, 23.005], [9.089, 7.179, 21.899], [3.963, 8.754, 17.777], [7.974, 8.927, 21.613], [7.652, 3.677, 23.425], [7.649, 10.677, 23.422], [1.997, 2.015, 18.157], [5.373, 5.384, 19.367], [6.593, 10.58, 19.611], [2.725, 1.916, 21.602], [10.458, 7.174, 23.372], [1.514, 4.691, 18.369], [9.087, 3.68, 21.894], [3.842, 10.667, 21.9], [1.438, 10.464, 19.522], [5.692, 1.844, 19.316], [9.442, 10.71, 19.783], [10.501, 5.428, 21.41], [2.73, 8.914, 21.609], [7.974, 5.432, 21.615], [2.726, 5.415, 21.604], [4.104, 3.647, 19.66], [10.46, 3.676, 23.366], [6.505, 8.923, 23.008], [3.842, 3.667, 21.895], [2.307, 5.97, 11.927], [1.034, 6.427, 13.509], [7.644, 8.118, 14.394], [1.326, 8.901, 17.574], [3.457, 3.4, 14.244], [2.76, 7.245, 18.612], [8.074, 10.572, 18.368], [7.222, 1.724, 17.774], [9.59, 3.587, 19.682], [7.97, 1.024, 13.912], [10.569, 9.478, 15.906], [9.236, 8.973, 17.611], [6.446, 8.756, 17.473], [3.883, 7.204, 12.353], [6.839, 5.153, 14.097], [2.492, 3.95, 12.626]]}, "run_times": ["melt and quench of 2 cells with the learned potential PET-MAD, 64 runs (160 atoms): 1,886 to 5,383 s each on 4 vCPUs (AMD EPYC, Intel Xeon).", "r²SCAN relaxation, 128 runs (160 atoms): 102 to 1,441 s each on 16 vCPUs (AMD EPYC, Intel Xeon).", "HSE06 single point, 4 runs (160 atoms): 375 to 519 s each on 16 vCPUs (AMD EPYC)."]}